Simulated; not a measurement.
{"formula": "LiCl·H2O", "space_group": "Cmcm", "property": "Bader charges", "method": {"name": "r²SCAN, with Bader's analysis of the density", "program": "our DFT code", "known_error": "In our tests on over 100 crystals, our DFT code's and VASP's mean charges of an element differed by 0.01 e in the median, and by about 0.3 e at most, in perchlorates, where our DFT code's match a calculation with all the electrons."}, "notes": ["A Bader charge is not an oxidation state: in a salt it's usually smaller, and in an alloy it also counts how the atoms share the space.", "Our own script averages the atoms' charges, and gives any maximum of the density on a bond between two like atoms of a non-metal or metalloid to those atoms.", "The remaining notes are on the crystal's structure and ground state.", "The gap in r²SCAN is typically 20 to 30% too narrow, by our tests."], "structure": {"cell": {"a": 7.592, "b": 7.681, "c": 7.591}, "sites": [["Li", "4a", 0, 0, 0], ["Li", "4c", 0, 0.3197, 0.25], ["O", "8f", 0, 0.2652, 0.507], ["H", "16h", 0.1004, 0.3147, 0.5705], ["Cl", "8g", 0.2389, 0.0248, 0.25]], "relaxed_in": "r²SCAN", "starting_structure": "a measured one from the Crystallography Open Database"}, "values": {"mean_charges_e": {"Li": 0.91, "O": -1.3, "H": 0.61, "Cl": -0.84}, "mean_basin_volumes_Å3": {"Li": 3.5, "O": 17.0, "H": 2.0, "Cl": 30.8}}, "ground_state": {"method": "r²SCAN", "program": "our DFT code", "energy_above_hull_meV_per_atom": 0, "magnetic_order": "none"}, "run_times": {"this_property": ["Our DFT code, r²SCAN single point with Bader charges (20 atoms, 192 k-points): 12 s on 4 vCPUs (AMD EPYC)."]}}